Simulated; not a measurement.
{"formula": "La6Ir2In", "space_group": "C2/m", "property": "orbital make-up of the electronic states", "method": {"name": "r²SCAN, with Löwdin's projections of the states", "program": "our DFT code", "known_error": "In our tests on 61 crystals, our DFT code and VASP agreed within 0.05 eV on a centre and 1 point on a share nine times in ten, but another choice of orbitals often changes a share by 10 to 60% of itself, and typically moves a centre by 0.1 eV, or by 0.3 for an early metal's d and 0.7 for a metal's p."}, "notes": ["Our DFT code projects the states on free atoms' orbitals, made orthogonal by Löwdin's method, and our own script averages over energy, so counts and shares are approximate.", "A shell's centre is the mean energy of the middle 80% of its filled states, over all its element's atoms, and its marks are the means around their 10% and 90% points. Its count includes its share of the bonds, so a formally empty shell has one too.", "Energies are from the Fermi level, and states are counted down to −12 eV, or −17 for La 5d, In 5s and In 5p. A shell may have gaps between its marks, so its centre is a mean and needn't be a level. Weight in a distant band can pull a mark far out, and the centre too.", "Densities of states are of both spins, and are converged to about 5%, except beside narrow peaks and in dips. Those at the Fermi level are averaged over about 0.1 eV, so beside a steep edge they take in its tail.", "The rest of the states lies in shells that aren't named, such as most elements' outer s, or in no orbital, as between the atoms. Most metals' empty p shells aren't projected on, so their neighbours' counts and shares take in part of that weight.", "The d shell of La is wide enough to take in part of the neighbours' states, so its weight in the filled states and at the Fermi level can be too high.", "The f shell of La is empty in the free atom, so its count is mixed in from other states, and its weight in the filled states and at the Fermi level depends much on the projection.", "These states are calculated without spin–orbit coupling, which would split In 5p and Ir 5d."], "structure": {"cell": {"a": 11.337, "b": 5.033, "c": 9.502, "beta": 96.17}, "sites": [["La", "4i", 0.0913, 0, 0.3602], ["La", "4i", 0.2998, 0, 0.8952], ["La", "4i", 0.39, 0, 0.3279], ["Ir", "4i", 0.2565, 0, 0.6162], ["In", "2a", 0, 0, 0]], "relaxed_in": "r²SCAN", "starting_structure": "a calculated one from the Alexandria database"}, "values": {"filled_shells": {"La 5d": {"electrons_per_atom": 2.2, "centre_eV": -1.74, "lower_mark_eV": -3.9, "upper_mark_eV": -0.3}, "La 4f": {"electrons_per_atom": 0.2, "centre_eV": -1.61, "lower_mark_eV": -3.4, "upper_mark_eV": -0.2}, "Ir 5d": {"electrons_per_atom": 7.9, "centre_eV": -2.73, "lower_mark_eV": -3.6, "upper_mark_eV": -1.9}, "In 5s": {"electrons_per_atom": 1.3, "centre_eV": -5.2, "lower_mark_eV": -5.5, "upper_mark_eV": -4.1}, "In 5p": {"electrons_per_atom": 2.2, "centre_eV": -1.11, "lower_mark_eV": -2.1, "upper_mark_eV": -0.4}}, "states_at_the_fermi_level_per_eV_per_atom": 0.72, "mean_states_per_eV_per_atom_in_ranges_from_the_fermi_level": {"−1.5 to 0 eV": 0.84, "−0.3 to 0 eV": 0.87, "0 to 0.3 eV": 0.85, "0 to 1.5 eV": 1.08}, "shares_at_the_fermi_level_percent": {"La 5d": 67, "La 4f": 9, "Ir 5d": 6, "In 5p": 6, "the rest": 12}, "states_at_the_fermi_level_per_eV_per_atom_of_its_element": {"La 5d": 0.73, "La 4f": 0.095, "Ir 5d": 0.2, "In 5s": 0.018, "In 5p": 0.39}}, "ground_state": {"method": "r²SCAN", "program": "our DFT code", "energy_above_hull_meV_per_atom": 77, "magnetic_order": "none"}, "notes_on_the_results": {"notes": ["Within 1.5 eV of the Fermi level the density of states, per eV and atom and averaged over about 0.1 eV, is highest (1.61) at the upper end of that range. Within 1.5 eV of the Fermi level it is lowest (0.66) at −1.45 eV."]}, "run_times": {"this_property": ["Our DFT code, r²SCAN single point with density of states (9 atoms, 256 k-points, 1,372-point k-mesh for the density of states): 2.0 min on 16 vCPUs (Intel Xeon)."]}}